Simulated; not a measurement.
{"series": "A molecule breaks one of a surface atom's bonds (the etchant: HF; the proton's relay: none; the atom's end groups: H; the atom's bonds to the solid: 3; the kind of bond: an end group's)", "what_changes": "the surface and its site", "about": "These values are gathered from the members' own records, and the series may have further members that aren't given here. A pair of members is compared in the methods that have both. The methods disagree on it if two put it in opposite orders, each by more than any stated margin, and it's otherwise too close to tell if one is within that margin. Signs are counted likewise. A percentage is null where the mean size is within the margin. Agreement between methods doesn't show that they're right.", "quantities": [{"quantity": "the barrier from the lowest earlier minimum on the surface to the saddle, in eV", "methods_and_checks": ["Plane-wave PAW DFT on slabs in the DFT code, with no zero-point terms. A learned potential proposed the structures, r²SCAN+rVV10 converged them, and any other method is a single point on those. Where 17 saddles from the same search were set against experiments, mostly for small molecules on silicon and metals, r²SCAN+rVV10's energy from the gas was off by 0.38 eV on average (70% of their mean size), and too low in 16. Against seven measured activation energies of eliminations from silanes, halodisilanes and germanes in the gas, r²SCAN+rVV10 with zero-point terms was off by 0.18 eV on average (8%), and missed our mark on the changes between like reactions (0.28 eV off, or about 100% of their mean size). On those molecules ωB97M-V (7%) and CCSD(T) (5%) met our marks. The highest step of one atom's removal didn't predict the measured activation energies of eight whole etches of Si and SiO₂, and missed our mark. Three of those, all by halogens or their atoms, had a stage for which no path to a stable product was found, and the other five were off by 0.8 eV on average (about 80%). RPBE has no dispersion term, so can put a state that dispersion binds, as it does a large adsorbed molecule, far too high. The methods' agreement is therefore also counted without it. A value “on a cluster” is a hybrid's on the slab, corrected to the named method on a cluster that is cut from it, and so isn't independent of that hybrid's."], "members": [{"member": "Si(100)-(2×1), with one H on each dimer atom; site 1; (*Si)₂(*SiH)SiH; bond to H", "note": "Its own record lists a doubt.", "r²SCAN+rVV10": 1.32, "CCSD(T) on a cluster": 1.63, "HSE06-D3(BJ)": 1.45, "rev-vdW-DF2": 1.24, "RPBE": 1.33, "ωB97M-V": 1.5}, {"member": "Si(111), with one H on each top Si atom; site 1; (*Si)₃SiH; bond to H", "r²SCAN+rVV10": 1.33, "CCSD(T) on a cluster": 1.65, "HSE06-D3(BJ)": 1.49, "rev-vdW-DF2": 1.26, "RPBE": 1.44, "ωB97M-V": 1.5}, {"member": "Si₀.₅Ge₀.₅(100)-(2×1), with one H on each dimer atom; site 1; (*Ge)₂(*SiH)GeH; bond to H", "note": "Its own record lists a doubt. ", "r²SCAN+rVV10": 1.26, "HSE06-D3(BJ)": 1.42, "rev-vdW-DF2": 1.08, "RPBE": 1.24, "ωB97M-V on a cluster": 1.43}, {"member": "Si₀.₅Ge₀.₅(100)-(2×1), with one H on each dimer atom; site 2; (*Ge)(*GeH)(*Si)SiH; bond to H", "note": "Its own record lists a doubt.", "r²SCAN+rVV10": 1.31, "CCSD(T) on a cluster": 1.62, "HSE06-D3(BJ)": 1.43, "rev-vdW-DF2": 1.21, "RPBE": 1.3, "ωB97M-V": 1.49}], "agreement": {"margin": 0.03, "all methods but CCSD(T) on a cluster and RPBE and ωB97M-V on a cluster": {"on_each_member's_sign": {"agree": 4, "disagree": 0}, "on_each_pair's_order": {"agree": 1, "disagree": 0, "too_close_to_tell": 5}}, "all methods": {"on_each_member's_sign": {"agree": 4, "disagree": 0}, "on_each_pair's_order": {"agree": 1, "disagree": 0, "too_close_to_tell": 5}}, "HSE06-D3(BJ) against r²SCAN+rVV10": {"on_each_member's_sign": {"agree": 4, "disagree": 0}, "on_each_pair's_order": {"agree": 1, "disagree": 0, "too_close_to_tell": 5}, "mean_difference": 0.142, "mean_absolute_difference_as_percent_of_the_mean_size": 10.9, "mean_absolute_difference_in_changes_between_members_as_percent_of_their_mean_size": 68.2}, "rev-vdW-DF2 against r²SCAN+rVV10": {"on_each_member's_sign": {"agree": 4, "disagree": 0}, "on_each_pair's_order": {"agree": 3, "disagree": 0, "too_close_to_tell": 3}, "mean_difference": -0.108, "mean_absolute_difference_as_percent_of_the_mean_size": 8.2, "mean_absolute_difference_in_changes_between_members_as_percent_of_their_mean_size": 159.1}, "ωB97M-V against r²SCAN+rVV10": {"on_each_member's_sign": {"agree": 3, "disagree": 0}, "on_each_pair's_order": {"agree": 0, "disagree": 0, "too_close_to_tell": 3}, "mean_difference": 0.177, "mean_absolute_difference_as_percent_of_the_mean_size": 13.4, "mean_absolute_difference_in_changes_between_members_as_percent_of_their_mean_size": null}, "RPBE against r²SCAN+rVV10": {"on_each_member's_sign": {"agree": 4, "disagree": 0}, "on_each_pair's_order": {"agree": 3, "disagree": 0, "too_close_to_tell": 3}, "mean_difference": 0.0225, "mean_absolute_difference_as_percent_of_the_mean_size": 2.9, "mean_absolute_difference_in_changes_between_members_as_percent_of_their_mean_size": 186.4}, "CCSD(T) on a cluster against r²SCAN+rVV10": {"on_each_member's_sign": {"agree": 3, "disagree": 0}, "on_each_pair's_order": {"agree": 0, "disagree": 0, "too_close_to_tell": 3}, "mean_difference": 0.313, "mean_absolute_difference_as_percent_of_the_mean_size": 23.7, "mean_absolute_difference_in_changes_between_members_as_percent_of_their_mean_size": null}}}, {"quantity": "the largest rise on the whole way from the reactants to the products, any desorption included, in eV", "methods_and_checks": ["Plane-wave PAW DFT on slabs in the DFT code, with no zero-point terms. A learned potential proposed the structures, r²SCAN+rVV10 converged them, and any other method is a single point on those. Where 17 saddles from the same search were set against experiments, mostly for small molecules on silicon and metals, r²SCAN+rVV10's energy from the gas was off by 0.38 eV on average (70% of their mean size), and too low in 16. Against seven measured activation energies of eliminations from silanes, halodisilanes and germanes in the gas, r²SCAN+rVV10 with zero-point terms was off by 0.18 eV on average (8%), and missed our mark on the changes between like reactions (0.28 eV off, or about 100% of their mean size). On those molecules ωB97M-V (7%) and CCSD(T) (5%) met our marks. The highest step of one atom's removal didn't predict the measured activation energies of eight whole etches of Si and SiO₂, and missed our mark. Three of those, all by halogens or their atoms, had a stage for which no path to a stable product was found, and the other five were off by 0.8 eV on average (about 80%). RPBE has no dispersion term, so can put a state that dispersion binds, as it does a large adsorbed molecule, far too high. The methods' agreement is therefore also counted without it. A value “on a cluster” is a hybrid's on the slab, corrected to the named method on a cluster that is cut from it, and so isn't independent of that hybrid's."], "members": [{"member": "Si(100)-(2×1), with one H on each dimer atom; site 1; (*Si)₂(*SiH)SiH; bond to H", "note": "Its own record lists a doubt.", "r²SCAN+rVV10": 1.32, "CCSD(T) on a cluster": 1.63, "HSE06-D3(BJ)": 1.45, "rev-vdW-DF2": 1.24, "RPBE": 1.37, "ωB97M-V": 1.5}, {"member": "Si(111), with one H on each top Si atom; site 1; (*Si)₃SiH; bond to H", "r²SCAN+rVV10": 1.33, "CCSD(T) on a cluster": 1.65, "HSE06-D3(BJ)": 1.49, "rev-vdW-DF2": 1.26, "RPBE": 1.44, "ωB97M-V": 1.5}, {"member": "Si₀.₅Ge₀.₅(100)-(2×1), with one H on each dimer atom; site 1; (*Ge)₂(*SiH)GeH; bond to H", "note": "Its own record lists a doubt. ", "r²SCAN+rVV10": 1.26, "HSE06-D3(BJ)": 1.42, "rev-vdW-DF2": 1.08, "RPBE": 1.28, "ωB97M-V on a cluster": 1.43}, {"member": "Si₀.₅Ge₀.₅(100)-(2×1), with one H on each dimer atom; site 2; (*Ge)(*GeH)(*Si)SiH; bond to H", "note": "Its own record lists a doubt.", "r²SCAN+rVV10": 1.31, "CCSD(T) on a cluster": 1.62, "HSE06-D3(BJ)": 1.43, "rev-vdW-DF2": 1.21, "RPBE": 1.34, "ωB97M-V": 1.49}], "agreement": {"margin": 0.03, "all methods but CCSD(T) on a cluster and RPBE and ωB97M-V on a cluster": {"on_each_member's_sign": {"agree": 4, "disagree": 0}, "on_each_pair's_order": {"agree": 1, "disagree": 0, "too_close_to_tell": 5}}, "all methods": {"on_each_member's_sign": {"agree": 4, "disagree": 0}, "on_each_pair's_order": {"agree": 1, "disagree": 0, "too_close_to_tell": 5}}, "HSE06-D3(BJ) against r²SCAN+rVV10": {"on_each_member's_sign": {"agree": 4, "disagree": 0}, "on_each_pair's_order": {"agree": 1, "disagree": 0, "too_close_to_tell": 5}, "mean_difference": 0.142, "mean_absolute_difference_as_percent_of_the_mean_size": 10.9, "mean_absolute_difference_in_changes_between_members_as_percent_of_their_mean_size": 68.2}, "rev-vdW-DF2 against r²SCAN+rVV10": {"on_each_member's_sign": {"agree": 4, "disagree": 0}, "on_each_pair's_order": {"agree": 3, "disagree": 0, "too_close_to_tell": 3}, "mean_difference": -0.108, "mean_absolute_difference_as_percent_of_the_mean_size": 8.2, "mean_absolute_difference_in_changes_between_members_as_percent_of_their_mean_size": 159.1}, "ωB97M-V against r²SCAN+rVV10": {"on_each_member's_sign": {"agree": 3, "disagree": 0}, "on_each_pair's_order": {"agree": 0, "disagree": 0, "too_close_to_tell": 3}, "mean_difference": 0.177, "mean_absolute_difference_as_percent_of_the_mean_size": 13.4, "mean_absolute_difference_in_changes_between_members_as_percent_of_their_mean_size": null}, "RPBE against r²SCAN+rVV10": {"on_each_member's_sign": {"agree": 4, "disagree": 0}, "on_each_pair's_order": {"agree": 3, "disagree": 0, "too_close_to_tell": 3}, "mean_difference": 0.0525, "mean_absolute_difference_as_percent_of_the_mean_size": 4.0, "mean_absolute_difference_in_changes_between_members_as_percent_of_their_mean_size": 131.8}, "CCSD(T) on a cluster against r²SCAN+rVV10": {"on_each_member's_sign": {"agree": 3, "disagree": 0}, "on_each_pair's_order": {"agree": 0, "disagree": 0, "too_close_to_tell": 3}, "mean_difference": 0.313, "mean_absolute_difference_as_percent_of_the_mean_size": 23.7, "mean_absolute_difference_in_changes_between_members_as_percent_of_their_mean_size": null}}}, {"quantity": "the saddle's energy from the gas, in eV", "methods_and_checks": ["Plane-wave PAW DFT on slabs in the DFT code, with no zero-point terms. A learned potential proposed the structures, r²SCAN+rVV10 converged them, and any other method is a single point on those. Where 17 saddles from the same search were set against experiments, mostly for small molecules on silicon and metals, r²SCAN+rVV10's energy from the gas was off by 0.38 eV on average (70% of their mean size), and too low in 16. Against seven measured activation energies of eliminations from silanes, halodisilanes and germanes in the gas, r²SCAN+rVV10 with zero-point terms was off by 0.18 eV on average (8%), and missed our mark on the changes between like reactions (0.28 eV off, or about 100% of their mean size). On those molecules ωB97M-V (7%) and CCSD(T) (5%) met our marks. The highest step of one atom's removal didn't predict the measured activation energies of eight whole etches of Si and SiO₂, and missed our mark. Three of those, all by halogens or their atoms, had a stage for which no path to a stable product was found, and the other five were off by 0.8 eV on average (about 80%). RPBE has no dispersion term, so can put a state that dispersion binds, as it does a large adsorbed molecule, far too high. The methods' agreement is therefore also counted without it. A value “on a cluster” is a hybrid's on the slab, corrected to the named method on a cluster that is cut from it, and so isn't independent of that hybrid's."], "members": [{"member": "Si(100)-(2×1), with one H on each dimer atom; site 1; (*Si)₂(*SiH)SiH; bond to H", "note": "Its own record lists a doubt.", "r²SCAN+rVV10": 1.09, "CCSD(T) on a cluster": 1.45, "HSE06-D3(BJ)": 1.26, "rev-vdW-DF2": 1.05, "RPBE": 1.37, "ωB97M-V": 1.29}, {"member": "Si(111), with one H on each top Si atom; site 1; (*Si)₃SiH; bond to H", "r²SCAN+rVV10": 1.19, "CCSD(T) on a cluster": 1.55, "HSE06-D3(BJ)": 1.36, "rev-vdW-DF2": 1.13, "RPBE": 1.46, "ωB97M-V": 1.38}, {"member": "Si₀.₅Ge₀.₅(100)-(2×1), with one H on each dimer atom; site 1; (*Ge)₂(*SiH)GeH; bond to H", "note": "Its own record lists a doubt. ", "r²SCAN+rVV10": 1.02, "HSE06-D3(BJ)": 1.22, "rev-vdW-DF2": 0.88, "RPBE": 1.28, "ωB97M-V on a cluster": 1.25}, {"member": "Si₀.₅Ge₀.₅(100)-(2×1), with one H on each dimer atom; site 2; (*Ge)(*GeH)(*Si)SiH; bond to H", "note": "Its own record lists a doubt.", "r²SCAN+rVV10": 1.07, "CCSD(T) on a cluster": 1.43, "HSE06-D3(BJ)": 1.24, "rev-vdW-DF2": 1.02, "RPBE": 1.34, "ωB97M-V": 1.28}], "agreement": {"margin": 0.03, "all methods but CCSD(T) on a cluster and RPBE and ωB97M-V on a cluster": {"on_each_member's_sign": {"agree": 4, "disagree": 0}, "on_each_pair's_order": {"agree": 4, "disagree": 0, "too_close_to_tell": 2}}, "all methods": {"on_each_member's_sign": {"agree": 4, "disagree": 0}, "on_each_pair's_order": {"agree": 4, "disagree": 0, "too_close_to_tell": 2}}, "HSE06-D3(BJ) against r²SCAN+rVV10": {"on_each_member's_sign": {"agree": 4, "disagree": 0}, "on_each_pair's_order": {"agree": 4, "disagree": 0, "too_close_to_tell": 2}, "mean_difference": 0.177, "mean_absolute_difference_as_percent_of_the_mean_size": 16.2, "mean_absolute_difference_in_changes_between_members_as_percent_of_their_mean_size": 17.0}, "rev-vdW-DF2 against r²SCAN+rVV10": {"on_each_member's_sign": {"agree": 4, "disagree": 0}, "on_each_pair's_order": {"agree": 5, "disagree": 0, "too_close_to_tell": 1}, "mean_difference": -0.0725, "mean_absolute_difference_as_percent_of_the_mean_size": 6.6, "mean_absolute_difference_in_changes_between_members_as_percent_of_their_mean_size": 58.5}, "ωB97M-V against r²SCAN+rVV10": {"on_each_member's_sign": {"agree": 3, "disagree": 0}, "on_each_pair's_order": {"agree": 2, "disagree": 0, "too_close_to_tell": 1}, "mean_difference": 0.2, "mean_absolute_difference_as_percent_of_the_mean_size": 17.9, "mean_absolute_difference_in_changes_between_members_as_percent_of_their_mean_size": 16.7}, "RPBE against r²SCAN+rVV10": {"on_each_member's_sign": {"agree": 4, "disagree": 0}, "on_each_pair's_order": {"agree": 5, "disagree": 0, "too_close_to_tell": 1}, "mean_difference": 0.27, "mean_absolute_difference_as_percent_of_the_mean_size": 24.7, "mean_absolute_difference_in_changes_between_members_as_percent_of_their_mean_size": 11.3}, "CCSD(T) on a cluster against r²SCAN+rVV10": {"on_each_member's_sign": {"agree": 3, "disagree": 0}, "on_each_pair's_order": {"agree": 2, "disagree": 0, "too_close_to_tell": 1}, "mean_difference": 0.36, "mean_absolute_difference_as_percent_of_the_mean_size": 32.2, "mean_absolute_difference_in_changes_between_members_as_percent_of_their_mean_size": 0.0}}}, {"quantity": "the adsorption energy, in eV", "methods_and_checks": ["Plane-wave PAW DFT on slabs in the DFT code, with no zero-point terms. A learned potential proposed the structures, r²SCAN+rVV10 converged them, and any other method is a single point on those. Where 17 saddles from the same search were set against experiments, mostly for small molecules on silicon and metals, r²SCAN+rVV10's energy from the gas was off by 0.38 eV on average (70% of their mean size), and too low in 16. Against seven measured activation energies of eliminations from silanes, halodisilanes and germanes in the gas, r²SCAN+rVV10 with zero-point terms was off by 0.18 eV on average (8%), and missed our mark on the changes between like reactions (0.28 eV off, or about 100% of their mean size). On those molecules ωB97M-V (7%) and CCSD(T) (5%) met our marks. The highest step of one atom's removal didn't predict the measured activation energies of eight whole etches of Si and SiO₂, and missed our mark. Three of those, all by halogens or their atoms, had a stage for which no path to a stable product was found, and the other five were off by 0.8 eV on average (about 80%). RPBE has no dispersion term, so can put a state that dispersion binds, as it does a large adsorbed molecule, far too high. The methods' agreement is therefore also counted without it. A value “on a cluster” is a hybrid's on the slab, corrected to the named method on a cluster that is cut from it, and so isn't independent of that hybrid's."], "members": [{"member": "Si(100)-(2×1), with one H on each dimer atom; site 1; (*Si)₂(*SiH)SiH; bond to H", "note": "Its own record lists a doubt.", "r²SCAN+rVV10": -0.23, "CCSD(T) on a cluster": -0.19, "HSE06-D3(BJ)": -0.18, "rev-vdW-DF2": -0.19, "RPBE": 0.04, "ωB97M-V": -0.21}, {"member": "Si(111), with one H on each top Si atom; site 1; (*Si)₃SiH; bond to H", "r²SCAN+rVV10": -0.14, "CCSD(T) on a cluster": -0.1, "HSE06-D3(BJ)": -0.13, "rev-vdW-DF2": -0.13, "RPBE": 0.03, "ωB97M-V": -0.11}, {"member": "Si₀.₅Ge₀.₅(100)-(2×1), with one H on each dimer atom; site 1; (*Ge)₂(*SiH)GeH; bond to H", "note": "Its own record lists a doubt.", "r²SCAN+rVV10": -0.24, "HSE06-D3(BJ)": -0.19, "rev-vdW-DF2": -0.19, "RPBE": 0.03, "ωB97M-V on a cluster": -0.19}, {"member": "Si₀.₅Ge₀.₅(100)-(2×1), with one H on each dimer atom; site 2; (*Ge)(*GeH)(*Si)SiH; bond to H", "note": "Its own record lists a doubt.", "r²SCAN+rVV10": -0.24, "CCSD(T) on a cluster": -0.19, "HSE06-D3(BJ)": -0.19, "rev-vdW-DF2": -0.19, "RPBE": 0.04, "ωB97M-V": -0.21}], "agreement": {"margin": 0.03, "all methods but CCSD(T) on a cluster and RPBE and ωB97M-V on a cluster": {"on_each_member's_sign": {"agree": 4, "disagree": 0}, "on_each_pair's_order": {"agree": 3, "disagree": 0, "too_close_to_tell": 3}}, "all methods": {"on_each_member's_sign": {"agree": 0, "disagree": 2, "too_close_to_tell": 2}, "on_each_pair's_order": {"agree": 0, "disagree": 0, "too_close_to_tell": 6}}, "HSE06-D3(BJ) against r²SCAN+rVV10": {"on_each_member's_sign": {"agree": 4, "disagree": 0}, "on_each_pair's_order": {"agree": 3, "disagree": 0, "too_close_to_tell": 3}, "mean_difference": 0.04, "mean_absolute_difference_as_percent_of_the_mean_size": 18.8, "mean_absolute_difference_in_changes_between_members_as_percent_of_their_mean_size": 38.7}, "rev-vdW-DF2 against r²SCAN+rVV10": {"on_each_member's_sign": {"agree": 4, "disagree": 0}, "on_each_pair's_order": {"agree": 3, "disagree": 0, "too_close_to_tell": 3}, "mean_difference": 0.0375, "mean_absolute_difference_as_percent_of_the_mean_size": 17.6, "mean_absolute_difference_in_changes_between_members_as_percent_of_their_mean_size": 41.9}, "ωB97M-V against r²SCAN+rVV10": {"on_each_member's_sign": {"agree": 3, "disagree": 0}, "on_each_pair's_order": {"agree": 2, "disagree": 0, "too_close_to_tell": 1}, "mean_difference": 0.0267, "mean_absolute_difference_as_percent_of_the_mean_size": 13.1, "mean_absolute_difference_in_changes_between_members_as_percent_of_their_mean_size": 10.0}, "RPBE against r²SCAN+rVV10": {"on_each_member's_sign": {"agree": 0, "disagree": 2, "too_close_to_tell": 2}, "on_each_pair's_order": {"agree": 0, "disagree": 0, "too_close_to_tell": 6}, "mean_difference": 0.247, "mean_absolute_difference_as_percent_of_the_mean_size": 116.5, "mean_absolute_difference_in_changes_between_members_as_percent_of_their_mean_size": 106.5}, "CCSD(T) on a cluster against r²SCAN+rVV10": {"on_each_member's_sign": {"agree": 3, "disagree": 0}, "on_each_pair's_order": {"agree": 2, "disagree": 0, "too_close_to_tell": 1}, "mean_difference": 0.0433, "mean_absolute_difference_as_percent_of_the_mean_size": 21.3, "mean_absolute_difference_in_changes_between_members_as_percent_of_their_mean_size": 10.0}}}, {"quantity": "the reaction energy, in eV", "methods_and_checks": ["Plane-wave PAW DFT on slabs in the DFT code, with no zero-point terms. A learned potential proposed the structures, r²SCAN+rVV10 converged them, and any other method is a single point on those. Where 17 saddles from the same search were set against experiments, mostly for small molecules on silicon and metals, r²SCAN+rVV10's energy from the gas was off by 0.38 eV on average (70% of their mean size), and too low in 16. Against seven measured activation energies of eliminations from silanes, halodisilanes and germanes in the gas, r²SCAN+rVV10 with zero-point terms was off by 0.18 eV on average (8%), and missed our mark on the changes between like reactions (0.28 eV off, or about 100% of their mean size). On those molecules ωB97M-V (7%) and CCSD(T) (5%) met our marks. The highest step of one atom's removal didn't predict the measured activation energies of eight whole etches of Si and SiO₂, and missed our mark. Three of those, all by halogens or their atoms, had a stage for which no path to a stable product was found, and the other five were off by 0.8 eV on average (about 80%). RPBE has no dispersion term, so can put a state that dispersion binds, as it does a large adsorbed molecule, far too high. The methods' agreement is therefore also counted without it. A value “on a cluster” is a hybrid's on the slab, corrected to the named method on a cluster that is cut from it, and so isn't independent of that hybrid's."], "members": [{"member": "Si(100)-(2×1), with one H on each dimer atom; site 1; (*Si)₂(*SiH)SiH; bond to H", "note": "Its own record lists a doubt.", "r²SCAN+rVV10": -1.02, "CCSD(T) on a cluster": -0.91, "HSE06-D3(BJ)": -0.85, "rev-vdW-DF2": -0.98, "RPBE": -0.85, "ωB97M-V": -0.94}, {"member": "Si(111), with one H on each top Si atom; site 1; (*Si)₃SiH; bond to H", "r²SCAN+rVV10": -1.02, "CCSD(T) on a cluster": -0.91, "HSE06-D3(BJ)": -0.84, "rev-vdW-DF2": -0.98, "RPBE": -0.85, "ωB97M-V": -0.94}, {"member": "Si₀.₅Ge₀.₅(100)-(2×1), with one H on each dimer atom; site 1; (*Ge)₂(*SiH)GeH; bond to H", "note": "Its own record lists a doubt.", "r²SCAN+rVV10": -0.38, "HSE06-D3(BJ)": -0.21, "rev-vdW-DF2": -0.4, "RPBE": -0.32, "ωB97M-V on a cluster": -0.29}, {"member": "Si₀.₅Ge₀.₅(100)-(2×1), with one H on each dimer atom; site 2; (*Ge)(*GeH)(*Si)SiH; bond to H", "note": "Its own record lists a doubt.", "r²SCAN+rVV10": -1.04, "CCSD(T) on a cluster": -0.93, "HSE06-D3(BJ)": -0.86, "rev-vdW-DF2": -1.0, "RPBE": -0.87, "ωB97M-V": -0.96}], "agreement": {"margin": 0.03, "all methods but CCSD(T) on a cluster and RPBE and ωB97M-V on a cluster": {"on_each_member's_sign": {"agree": 4, "disagree": 0}, "on_each_pair's_order": {"agree": 3, "disagree": 0, "too_close_to_tell": 3}}, "all methods": {"on_each_member's_sign": {"agree": 4, "disagree": 0}, "on_each_pair's_order": {"agree": 3, "disagree": 0, "too_close_to_tell": 3}}, "HSE06-D3(BJ) against r²SCAN+rVV10": {"on_each_member's_sign": {"agree": 4, "disagree": 0}, "on_each_pair's_order": {"agree": 3, "disagree": 0, "too_close_to_tell": 3}, "mean_difference": 0.175, "mean_absolute_difference_as_percent_of_the_mean_size": 20.2, "mean_absolute_difference_in_changes_between_members_as_percent_of_their_mean_size": 2.0}, "rev-vdW-DF2 against r²SCAN+rVV10": {"on_each_member's_sign": {"agree": 4, "disagree": 0}, "on_each_pair's_order": {"agree": 3, "disagree": 0, "too_close_to_tell": 3}, "mean_difference": 0.025, "mean_absolute_difference_as_percent_of_the_mean_size": 4.0, "mean_absolute_difference_in_changes_between_members_as_percent_of_their_mean_size": 9.1}, "ωB97M-V against r²SCAN+rVV10": {"on_each_member's_sign": {"agree": 3, "disagree": 0}, "on_each_pair's_order": {"agree": 0, "disagree": 0, "too_close_to_tell": 3}, "mean_difference": 0.08, "mean_absolute_difference_as_percent_of_the_mean_size": 7.8, "mean_absolute_difference_in_changes_between_members_as_percent_of_their_mean_size": null}, "RPBE against r²SCAN+rVV10": {"on_each_member's_sign": {"agree": 4, "disagree": 0}, "on_each_pair's_order": {"agree": 3, "disagree": 0, "too_close_to_tell": 3}, "mean_difference": 0.143, "mean_absolute_difference_as_percent_of_the_mean_size": 16.5, "mean_absolute_difference_in_changes_between_members_as_percent_of_their_mean_size": 16.7}, "CCSD(T) on a cluster against r²SCAN+rVV10": {"on_each_member's_sign": {"agree": 3, "disagree": 0}, "on_each_pair's_order": {"agree": 0, "disagree": 0, "too_close_to_tell": 3}, "mean_difference": 0.11, "mean_absolute_difference_as_percent_of_the_mean_size": 10.7, "mean_absolute_difference_in_changes_between_members_as_percent_of_their_mean_size": null}}}]}